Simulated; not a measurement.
{"material": "amorphous Hf₀.₇La₀.₃O₁.₅₉N₀.₁₈ on 4H-SiC", "family": "amorphous insulators on GaN and silicon carbide", "design": {"channel": "4H-SiC", "host": "Hf", "guest": "La", "share": 0.3, "nitrogen": 0.1}, "what": "one periodic stack of amorphous Hf₀.₇La₀.₃O₁.₅₉N₀.₁₈ and 4H-SiC(0001), with two interfaces", "formula": "Hf23La10C120H24N6O64Si120", "method": "Quenched from the melt with the learned potential PET-MAD, and partly relaxed in r²SCAN with the channel's inner planes held. The barriers use this stack's line-up, HSE06 edges for the channel, and dielectric-dependent PBE0 edges for the vibrating glass. The channel is two mirrored halves, whose backs are capped with hydrogen and face each other across a gap.", "check_against_measurements": {"summary": "Barriers for holes were compared with 18 photoemission values from three groups, mostly of simple oxides on GaN. A change of insulator within one group's values was 0.63 eV off, against 1.03 eV for predicting no change, but among the metal oxides alone it was hardly better than predicting no change. Barriers for electrons failed the same check (1.6 eV off, no better than no change), and oxynitrides, the interface's own dipole and the other properties are unchecked.", "properties": {"barrier for holes": {"bar": "missed, with an error in a change of 0.63 eV, where 0.5 was allowed and predicting no change gives 1.03", "least_change_taken_as_resolved": "0.65 eV"}}, "failed": {"barrier for electrons": "an error in a change of 1.63 eV, against a bar of 0.50 and 1.60 for predicting no change"}}, "known_limit": "Against 12 measured cases on GaN and SiC, ten of this method's conduction edges were within about 0.8 eV, as often high as low. MgO's was about 3 eV too low, and that of an oxide of Al and Ti 1.5 eV too high. So a change in the barrier for electrons between insulators was no better than predicting none.", "caveats": ["By our own rule, a cell is partly crystallised if its cations' strongest Bragg peak is over half a perfect crystal's. Glassy ones have 0.15 to 0.4 of it, and some lie between.", "The hybrid's gaps of these glasses can miss those of real films by about 2 eV either way. Silica's is 9.9 eV against a measured 8.9 (Afanas'ev and Stesmans, 2000), and MgO's barriers on GaN are 2.3 eV for holes and 0.1 for electrons, against a measured 1.2 and 2.8 (Supardan and colleagues, 2019)."], "against_photoemission": "This very pair wasn't compared. In the check's HfO₂ on 4H-SiC, the insulator's conduction edge over the channel's valence edge is 0.23 eV above one group's measured value, and the barrier for holes is 0.57 eV above one group's measured value. Nitrogen moves the valence edge, and this design may miss by another amount.", "quench_ps": 13.8, "partly_crystallised": false, "strongest_bragg_peak_of_the_cations": 0.268, "barriers_ev": {"electrons": 0.717, "holes": 1.24}, "r2scan_gap_at_one_k_point_ev": 1.429, "largest_force_left_ev_angstrom": 0.048, "structure_from_learned_potential": {"lattice_angstrom": [[9.228, 5.328, 0.0], [-9.228, 5.328, 0.0], [0.0, 0.0, 44.514]], "sites_fractional": [["Si", 0.0025, 0.5071, 0.6151], ["Si", 0.1725, 0.8346, 0.6155], ["Si", 0.0007, 0.003, 0.6157], ["Si", 0.1642, 0.3321, 0.6154], ["Si", 0.3313, 0.6611, 0.6163], ["Si", 0.3278, 0.1666, 0.6139], ["Si", 0.5003, 0.4998, 0.6157], ["Si", 0.6682, 0.8366, 0.6191], ["Si", 0.5018, 0.0113, 0.6169], ["Si", 0.6702, 0.3382, 0.6156], ["Si", 0.8352, 0.6743, 0.6176], ["Si", 0.8297, 0.1649, 0.6158], ["C", 0.1702, 0.6681, 0.6009], ["C", 0.3343, 0.0028, 0.6013], ["C", 0.164, 0.1679, 0.6007], ["C", 0.3327, 0.4981, 0.6012], ["C", 0.4997, 0.8371, 0.605], ["C", 0.4999, 0.333, 0.6017], ["C", 0.6672, 0.6701, 0.6032], ["C", 0.8322, 0.9991, 0.602], ["C", 0.6671, 0.1704, 0.6012], ["C", 0.8345, 0.5066, 0.6023], ["C", 0.0034, 0.836, 0.6024], ["C", 0.9987, 0.3356, 0.6024], ["Si", 0.1674, 0.6668, 0.5588], ["Si", 0.3336, 0.0003, 0.5589], ["Si", 0.1659, 0.1668, 0.5586], ["Si", 0.333, 0.4996, 0.559], ["Si", 0.5002, 0.8343, 0.5604], ["Si", 0.5, 0.3333, 0.5591], ["Si", 0.6672, 0.6678, 0.5599], ["Si", 0.8327, 0.9992, 0.5595], ["Si", 0.6664, 0.1671, 0.5591], ["Si", 0.8334, 0.5015, 0.5594], ["Si", 0.0003, 0.8335, 0.5595], ["Si", 0.9997, 0.3337, 0.5594], ["C", 0.1667, 0.5, 0.5451], ["C", 0.3333, 0.8333, 0.5451], ["C", 0.1667, 1.0, 0.5451], ["C", 0.3333, 0.3333, 0.5451], ["C", 0.5, 0.6667, 0.5451], ["C", 0.5, 0.1667, 0.5451], ["C", 0.6667, 0.5, 0.5451], ["C", 0.8333, 0.8333, 0.5451], ["C", 0.6667, 1.0, 0.5451], ["C", 0.8333, 0.3333, 0.5451], ["C", 0.0, 0.6667, 0.5451], ["C", 0.0, 0.1667, 0.5451], ["Si", 0.1667, 0.5, 0.5025], ["Si", 0.3333, 0.8333, 0.5025], ["Si", 0.1667, 1.0, 0.5025], ["Si", 0.3333, 0.3333, 0.5025], ["Si", 0.5, 0.6667, 0.5025], ["Si", 0.5, 0.1667, 0.5025], ["Si", 0.6667, 0.5, 0.5025], ["Si", 0.8333, 0.8333, 0.5025], ["Si", 0.6667, 1.0, 0.5025], ["Si", 0.8333, 0.3333, 0.5025], ["Si", 0.0, 0.6667, 0.5025], ["Si", 0.0, 0.1667, 0.5025], ["C", 0.1667, 0.6667, 0.4883], ["C", 0.3333, 0.0, 0.4883], ["C", 0.1667, 0.1667, 0.4883], ["C", 0.3333, 0.5, 0.4883], ["C", 0.5, 0.8333, 0.4883], ["C", 0.5, 0.3333, 0.4883], ["C", 0.6667, 0.6667, 0.4883], ["C", 0.8333, 0.0, 0.4883], ["C", 0.6667, 0.1667, 0.4883], ["C", 0.8333, 0.5, 0.4883], ["C", 0.0, 0.8333, 0.4883], ["C", 0.0, 0.3333, 0.4883], ["Si", 0.1667, 0.6667, 0.4459], ["Si", 0.3333, 0.0, 0.4459], ["Si", 0.1667, 0.1667, 0.4459], ["Si", 0.3333, 0.5, 0.4459], ["Si", 0.5, 0.8333, 0.4459], ["Si", 0.5, 0.3333, 0.4459], ["Si", 0.6667, 0.6667, 0.4459], ["Si", 0.8333, 0.0, 0.4459], ["Si", 0.6667, 0.1667, 0.4459], ["Si", 0.8333, 0.5, 0.4459], ["Si", 0.0, 0.8333, 0.4459], ["Si", 0.0, 0.3333, 0.4459], ["C", 1.0, 0.5, 0.4319], ["C", 0.1667, 0.8333, 0.4319], ["C", 0.0, 0.0, 0.4319], ["C", 0.1667, 0.3333, 0.4319], ["C", 0.3333, 0.6667, 0.4319], ["C", 0.3333, 0.1667, 0.4319], ["C", 0.5, 0.5, 0.4319], ["C", 0.6667, 0.8333, 0.4319], ["C", 0.5, 1.0, 0.4319], ["C", 0.6667, 0.3333, 0.4319], ["C", 0.8333, 0.6667, 0.4319], ["C", 0.8333, 0.1667, 0.4319], ["Si", 1.0, 0.5, 0.3894], ["Si", 0.1667, 0.8333, 0.3894], ["Si", 0.0, 0.0, 0.3894], ["Si", 0.1667, 0.3333, 0.3894], ["Si", 0.3333, 0.6667, 0.3894], ["Si", 0.3333, 0.1667, 0.3894], ["Si", 0.5, 0.5, 0.3894], ["Si", 0.6667, 0.8333, 0.3894], ["Si", 0.5, 1.0, 0.3894], ["Si", 0.6667, 0.3333, 0.3894], ["Si", 0.8333, 0.6667, 0.3894], ["Si", 0.8333, 0.1667, 0.3894], ["C", 0.1667, 0.6667, 0.3752], ["C", 0.3333, 0.0, 0.3752], ["C", 0.1667, 0.1667, 0.3752], ["C", 0.3333, 0.5, 0.3752], ["C", 0.5, 0.8333, 0.3752], ["C", 0.5, 0.3333, 0.3752], ["C", 0.6667, 0.6667, 0.3752], ["C", 0.8333, 0.0, 0.3752], ["C", 0.6667, 0.1667, 0.3752], ["C", 0.8333, 0.5, 0.3752], ["C", 0.0, 0.8333, 0.3752], ["C", 0.0, 0.3333, 0.3752], ["H", 0.1667, 0.6667, 0.3512], ["H", 0.3333, 0.0, 0.3512], ["H", 0.1667, 0.1667, 0.3512], ["H", 0.3333, 0.5, 0.3512], ["H", 0.5, 0.8333, 0.3512], ["H", 0.5, 0.3333, 0.3512], ["H", 0.6667, 0.6667, 0.3512], ["H", 0.8333, 0.0, 0.3512], ["H", 0.6667, 0.1667, 0.3512], ["H", 0.8333, 0.5, 0.3512], ["H", 0.0, 0.8333, 0.3512], ["H", 0.0, 0.3333, 0.3512], ["Si", 0.9948, 0.4958, 0.9996], ["Si", 0.1608, 0.834, 0.9978], ["Si", 0.9997, 0.0061, 0.0], ["Si", 0.1658, 0.3348, 0.9998], ["Si", 0.331, 0.6687, 0.9997], ["Si", 0.3357, 0.1738, 0.9987], ["Si", 0.4985, 0.5093, 0.9986], ["Si", 0.6691, 0.8381, 0.0014], ["Si", 0.4982, 0.0021, 0.0005], ["Si", 0.6656, 0.3385, 0.9999], ["Si", 0.8335, 0.6686, 0.9982], ["Si", 0.8303, 0.1673, 0.0022], ["C", 0.163, 0.6672, 0.0128], ["C", 0.3296, 0.0016, 0.013], ["C", 0.1684, 0.1696, 0.0141], ["C", 0.3321, 0.5036, 0.0143], ["C", 0.499, 0.8349, 0.0141], ["C", 0.5001, 0.3409, 0.0134], ["C", 0.6676, 0.6699, 0.0137], ["C", 0.8325, 0.0027, 0.0156], ["C", 0.6637, 0.1701, 0.0146], ["C", 0.8326, 0.5028, 0.0141], ["C", 0.9976, 0.8359, 0.0134], ["C", 0.9983, 0.3331, 0.0149], ["Si", 0.1657, 0.6666, 0.0558], ["Si", 0.3327, 0.0001, 0.0559], ["Si", 0.1673, 0.1671, 0.0563], ["Si", 0.3333, 0.5005, 0.0563], ["Si", 0.4996, 0.8337, 0.0566], ["Si", 0.4999, 0.335, 0.056], ["Si", 0.667, 0.6668, 0.0562], ["Si", 0.8335, 0.0003, 0.0572], ["Si", 0.6657, 0.1671, 0.0568], ["Si", 0.8333, 0.5007, 0.0563], ["Si", 0.9996, 0.8336, 0.0559], ["Si", 0.0, 0.3335, 0.0568], ["C", 0.1667, 0.5, 0.0706], ["C", 0.3333, 0.8333, 0.0706], ["C", 0.1667, 1.0, 0.0706], ["C", 0.3333, 0.3333, 0.0706], ["C", 0.5, 0.6667, 0.0706], ["C", 0.5, 0.1667, 0.0706], ["C", 0.6667, 0.5, 0.0706], ["C", 0.8333, 0.8333, 0.0706], ["C", 0.6667, 1.0, 0.0706], ["C", 0.8333, 0.3333, 0.0706], ["C", 0.0, 0.6667, 0.0706], ["C", 0.0, 0.1667, 0.0706], ["Si", 0.1667, 0.5, 0.1131], ["Si", 0.3333, 0.8333, 0.1131], ["Si", 0.1667, 1.0, 0.1131], ["Si", 0.3333, 0.3333, 0.1131], ["Si", 0.5, 0.6667, 0.1131], ["Si", 0.5, 0.1667, 0.1131], ["Si", 0.6667, 0.5, 0.1131], ["Si", 0.8333, 0.8333, 0.1131], ["Si", 0.6667, 1.0, 0.1131], ["Si", 0.8333, 0.3333, 0.1131], ["Si", 0.0, 0.6667, 0.1131], ["Si", 0.0, 0.1667, 0.1131], ["C", 0.1667, 0.6667, 0.1273], ["C", 0.3333, 0.0, 0.1273], ["C", 0.1667, 0.1667, 0.1273], ["C", 0.3333, 0.5, 0.1273], ["C", 0.5, 0.8333, 0.1273], ["C", 0.5, 0.3333, 0.1273], ["C", 0.6667, 0.6667, 0.1273], ["C", 0.8333, 0.0, 0.1273], ["C", 0.6667, 0.1667, 0.1273], ["C", 0.8333, 0.5, 0.1273], ["C", 0.0, 0.8333, 0.1273], ["C", 0.0, 0.3333, 0.1273], ["Si", 0.1667, 0.6667, 0.1697], ["Si", 0.3333, 0.0, 0.1697], ["Si", 0.1667, 0.1667, 0.1697], ["Si", 0.3333, 0.5, 0.1697], ["Si", 0.5, 0.8333, 0.1697], ["Si", 0.5, 0.3333, 0.1697], ["Si", 0.6667, 0.6667, 0.1697], ["Si", 0.8333, 0.0, 0.1697], ["Si", 0.6667, 0.1667, 0.1697], ["Si", 0.8333, 0.5, 0.1697], ["Si", 0.0, 0.8333, 0.1697], ["Si", 0.0, 0.3333, 0.1697], ["C", 1.0, 0.5, 0.1837], ["C", 0.1667, 0.8333, 0.1837], ["C", 0.0, 0.0, 0.1837], ["C", 0.1667, 0.3333, 0.1837], ["C", 0.3333, 0.6667, 0.1837], ["C", 0.3333, 0.1667, 0.1837], ["C", 0.5, 0.5, 0.1837], ["C", 0.6667, 0.8333, 0.1837], ["C", 0.5, 1.0, 0.1837], ["C", 0.6667, 0.3333, 0.1837], ["C", 0.8333, 0.6667, 0.1837], ["C", 0.8333, 0.1667, 0.1837], ["Si", 1.0, 0.5, 0.2263], ["Si", 0.1667, 0.8333, 0.2263], ["Si", 0.0, 0.0, 0.2263], ["Si", 0.1667, 0.3333, 0.2263], ["Si", 0.3333, 0.6667, 0.2263], ["Si", 0.3333, 0.1667, 0.2263], ["Si", 0.5, 0.5, 0.2263], ["Si", 0.6667, 0.8333, 0.2263], ["Si", 0.5, 1.0, 0.2263], ["Si", 0.6667, 0.3333, 0.2263], ["Si", 0.8333, 0.6667, 0.2263], ["Si", 0.8333, 0.1667, 0.2263], ["C", 0.1667, 0.6667, 0.2404], ["C", 0.3333, 0.0, 0.2404], ["C", 0.1667, 0.1667, 0.2404], ["C", 0.3333, 0.5, 0.2404], ["C", 0.5, 0.8333, 0.2404], ["C", 0.5, 0.3333, 0.2404], ["C", 0.6667, 0.6667, 0.2404], ["C", 0.8333, 0.0, 0.2404], ["C", 0.6667, 0.1667, 0.2404], ["C", 0.8333, 0.5, 0.2404], ["C", 0.0, 0.8333, 0.2404], ["C", 0.0, 0.3333, 0.2404], ["H", 0.1667, 0.6667, 0.2645], ["H", 0.3333, 0.0, 0.2645], ["H", 0.1667, 0.1667, 0.2645], ["H", 0.3333, 0.5, 0.2645], ["H", 0.5, 0.8333, 0.2645], ["H", 0.5, 0.3333, 0.2645], ["H", 0.6667, 0.6667, 0.2645], ["H", 0.8333, 0.0, 0.2645], ["H", 0.6667, 0.1667, 0.2645], ["H", 0.8333, 0.5, 0.2645], ["H", 0.0, 0.8333, 0.2645], ["H", 0.0, 0.3333, 0.2645], ["La", 0.4014, 0.8306, 0.6875], ["O", 0.3242, 0.6342, 0.6532], ["Hf", 0.5307, 0.6854, 0.7457], ["O", 0.0487, 0.4242, 0.8403], ["O", 0.3974, 0.6599, 0.7843], ["O", 0.3483, 0.7026, 0.8385], ["Hf", 0.2021, 0.5227, 0.8077], ["O", 0.5813, 0.6699, 0.8421], ["O", 0.8505, 0.6981, 0.6552], ["O", 0.4166, 0.6277, 0.7083], ["Hf", 0.1683, 0.9014, 0.7358], ["La", 0.8157, 0.8107, 0.8632], ["O", 0.8903, 0.2913, 0.7406], ["O", 0.817, 0.1594, 0.9654], ["Hf", 0.8825, 0.4858, 0.8611], ["Hf", 0.8338, 0.8754, 0.6884], ["O", 0.181, 0.1377, 0.739], ["O", 0.1491, 0.8337, 0.9014], ["N", 0.8659, 0.1777, 0.9076], ["La", 0.5287, 0.3944, 0.9239], ["N", 0.8115, 0.6012, 0.8884], ["Hf", 0.8113, 0.3064, 0.9341], ["O", 0.5552, 0.621, 0.9029], ["Hf", 0.4194, 0.2502, 0.7429], ["O", 0.8221, 0.5573, 0.8197], ["O", 0.6692, 0.3393, 0.6526], ["Hf", 0.049, 0.2312, 0.7453], ["O", 0.9461, 0.4706, 0.9058], ["O", 0.0653, 0.6735, 0.8511], ["O", 0.9791, 0.4715, 0.9634], ["Hf", 0.5449, 0.814, 0.8158], ["O", 0.0589, 0.1125, 0.8551], ["O", 0.3437, 0.184, 0.898], ["O", 0.6726, 0.8473, 0.9644], ["N", 0.7402, 0.7803, 0.7288], ["O", 0.1572, 0.3664, 0.7108], ["N", 0.0005, 0.7818, 0.7646], ["O", 0.5295, 0.8787, 0.7355], ["O", 0.8966, 0.8784, 0.9126], ["O", 0.0079, 0.5276, 0.6518], ["Hf", 0.0331, 0.7497, 0.8104], ["O", 0.3221, 0.4288, 0.8351], ["O", 0.1872, 0.8256, 0.6521], ["O", 0.2387, 0.9078, 0.8245], ["O", 0.4484, 0.9884, 0.8712], ["O", 0.312, 0.159, 0.6512], ["Hf", 0.6672, 0.0897, 0.881], ["O", 0.7044, 0.9641, 0.8472], ["O", 0.3829, 0.3133, 0.6991], ["N", 0.0324, 0.8862, 0.7007], ["O", 0.4987, 0.04, 0.6542], ["La", 0.8874, 0.511, 0.7548], ["O", 0.5529, 0.001, 0.8015], ["Hf", 0.496, 0.214, 0.6772], ["La", 0.9292, 0.1845, 0.8271], ["O", 0.6637, 0.763, 0.7873], ["O", 0.1667, 0.3399, 0.9641], ["O", 0.4924, 0.491, 0.6521], ["Hf", 0.4165, 0.0794, 0.8085], ["O", 0.2878, 0.3957, 0.8928], ["O", 0.0066, 0.0121, 0.6525], ["Hf", 0.1558, 0.1057, 0.6879], ["O", 0.9469, 0.085, 0.7052], ["Hf", 0.5061, 0.7277, 0.9329], ["La", 0.3471, 0.0128, 0.9302], ["La", 0.6524, 0.102, 0.7528], ["O", 0.6192, 0.2086, 0.9123], ["O", 0.3249, 0.0537, 0.7047], ["O", 0.7589, 0.2637, 0.8529], ["O", 0.5869, 0.2472, 0.7194], ["Hf", 0.8397, 0.0124, 0.9346], ["O", 0.6713, 0.3408, 0.9633], ["O", 0.9002, 0.5241, 0.7063], ["O", 0.1532, 0.8356, 0.9614], ["O", 0.6307, 0.9204, 0.9134], ["O", 0.1813, 0.7456, 0.7139], ["O", 0.1202, 0.3371, 0.7847], ["O", 0.3348, 0.0423, 0.7663], ["Hf", 0.8608, 0.8656, 0.7687], ["O", 0.4819, 0.4571, 0.7574], ["O", 0.8358, 0.6623, 0.9616], ["O", 0.8158, 0.1563, 0.6517], ["Hf", 0.334, 0.466, 0.6799], ["O", 0.161, 0.3237, 0.6529], ["La", 0.1514, 0.4647, 0.9258], ["Hf", 0.9469, 0.7235, 0.9221], ["Hf", 0.4038, 0.5837, 0.8702], ["O", 0.6773, 0.8407, 0.6563], ["O", 0.9269, 0.8619, 0.815], ["Hf", 0.2656, 0.7986, 0.8697], ["O", 0.5007, 0.5334, 0.962], ["O", 0.5631, 0.2692, 0.7804], ["O", 0.339, 0.6736, 0.9629], ["O", 0.41, 0.2339, 0.8329], ["O", 0.8875, 0.0653, 0.7723], ["O", 0.0842, 0.6006, 0.7889], ["O", 0.9871, 0.0195, 0.9644], ["Hf", 0.2634, 0.2378, 0.8632], ["Hf", 0.0149, 0.6959, 0.6799], ["N", 0.3379, 0.6915, 0.8998], ["La", 0.5581, 0.469, 0.8089], ["La", 0.9372, 0.3275, 0.6845], ["O", 0.3532, 0.1859, 0.9624]]}, "structure_after_r2scan": {"lattice_angstrom": [[9.228, 5.328, 0.0], [-9.228, 5.328, 0.0], [0.0, 0.0, 44.514]], "sites_fractional": [["Si", 0.0017, 0.5034, 0.6147], ["Si", 0.1716, 0.8316, 0.6153], ["Si", 0.0012, 0.0016, 0.616], ["Si", 0.165, 0.332, 0.6144], ["Si", 0.3316, 0.6585, 0.6161], ["Si", 0.328, 0.1647, 0.614], ["Si", 0.5012, 0.498, 0.615], ["Si", 0.6684, 0.8343, 0.6188], ["Si", 0.5009, 0.0066, 0.6163], ["Si", 0.6686, 0.335, 0.6151], ["Si", 0.8353, 0.6715, 0.6172], ["Si", 0.8296, 0.1635, 0.6155], ["C", 0.1698, 0.6655, 0.6008], ["C", 0.3335, 0.0006, 0.6013], ["C", 0.1643, 0.1663, 0.6007], ["C", 0.334, 0.4971, 0.6007], ["C", 0.4997, 0.8343, 0.6046], ["C", 0.4993, 0.331, 0.6012], ["C", 0.6678, 0.6684, 0.6028], ["C", 0.8328, 0.9979, 0.6022], ["C", 0.6666, 0.1676, 0.601], ["C", 0.8339, 0.5038, 0.6021], ["C", 0.0032, 0.8346, 0.6024], ["C", 0.9982, 0.3333, 0.6018], ["Si", 0.1674, 0.6663, 0.5589], ["Si", 0.3334, 0.9999, 0.559], ["Si", 0.166, 0.1664, 0.5587], ["Si", 0.3333, 0.4995, 0.5588], ["Si", 0.5002, 0.8337, 0.5603], ["Si", 0.4997, 0.3327, 0.559], ["Si", 0.6673, 0.6675, 0.5598], ["Si", 0.8329, 0.999, 0.5596], ["Si", 0.6663, 0.1666, 0.559], ["Si", 0.8332, 0.501, 0.5594], ["Si", 0.0004, 0.8334, 0.5596], ["Si", 0.9995, 0.3333, 0.5592], ["C", 0.1667, 0.5, 0.5451], ["C", 0.3333, 0.8333, 0.5451], ["C", 0.1667, 1.0, 0.5451], ["C", 0.3333, 0.3333, 0.5451], ["C", 0.5, 0.6667, 0.5451], ["C", 0.5, 0.1667, 0.5451], ["C", 0.6667, 0.5, 0.5451], ["C", 0.8333, 0.8333, 0.5451], ["C", 0.6667, 1.0, 0.5451], ["C", 0.8333, 0.3333, 0.5451], ["C", 0.0, 0.6667, 0.5451], ["C", 0.0, 0.1667, 0.5451], ["Si", 0.1667, 0.5, 0.5025], ["Si", 0.3333, 0.8333, 0.5025], ["Si", 0.1667, 1.0, 0.5025], ["Si", 0.3333, 0.3333, 0.5025], ["Si", 0.5, 0.6667, 0.5025], ["Si", 0.5, 0.1667, 0.5025], ["Si", 0.6667, 0.5, 0.5025], ["Si", 0.8333, 0.8333, 0.5025], ["Si", 0.6667, 1.0, 0.5025], ["Si", 0.8333, 0.3333, 0.5025], ["Si", 0.0, 0.6667, 0.5025], ["Si", 0.0, 0.1667, 0.5025], ["C", 0.1667, 0.6667, 0.4883], ["C", 0.3333, 0.0, 0.4883], ["C", 0.1667, 0.1667, 0.4883], ["C", 0.3333, 0.5, 0.4883], ["C", 0.5, 0.8333, 0.4883], ["C", 0.5, 0.3333, 0.4883], ["C", 0.6667, 0.6667, 0.4883], ["C", 0.8333, 0.0, 0.4883], ["C", 0.6667, 0.1667, 0.4883], ["C", 0.8333, 0.5, 0.4883], ["C", 0.0, 0.8333, 0.4883], ["C", 0.0, 0.3333, 0.4883], ["Si", 0.1667, 0.6667, 0.4459], ["Si", 0.3333, 0.0, 0.4459], ["Si", 0.1667, 0.1667, 0.4459], ["Si", 0.3333, 0.5, 0.4459], ["Si", 0.5, 0.8333, 0.4459], ["Si", 0.5, 0.3333, 0.4459], ["Si", 0.6667, 0.6667, 0.4459], ["Si", 0.8333, 0.0, 0.4459], ["Si", 0.6667, 0.1667, 0.4459], ["Si", 0.8333, 0.5, 0.4459], ["Si", 0.0, 0.8333, 0.4459], ["Si", 0.0, 0.3333, 0.4459], ["C", 1.0, 0.5, 0.4319], ["C", 0.1667, 0.8333, 0.4319], ["C", 0.0, 0.0, 0.4319], ["C", 0.1667, 0.3333, 0.4319], ["C", 0.3333, 0.6667, 0.4319], ["C", 0.3333, 0.1667, 0.4319], ["C", 0.5, 0.5, 0.4319], ["C", 0.6667, 0.8333, 0.4319], ["C", 0.5, 1.0, 0.4319], ["C", 0.6667, 0.3333, 0.4319], ["C", 0.8333, 0.6667, 0.4319], ["C", 0.8333, 0.1667, 0.4319], ["Si", 1.0, 0.5, 0.3894], ["Si", 0.1667, 0.8333, 0.3894], ["Si", 0.0, 0.0, 0.3894], ["Si", 0.1667, 0.3333, 0.3894], ["Si", 0.3333, 0.6667, 0.3894], ["Si", 0.3333, 0.1667, 0.3894], ["Si", 0.5, 0.5, 0.3894], ["Si", 0.6667, 0.8333, 0.3894], ["Si", 0.5, 1.0, 0.3894], ["Si", 0.6667, 0.3333, 0.3894], ["Si", 0.8333, 0.6667, 0.3894], ["Si", 0.8333, 0.1667, 0.3894], ["C", 0.1667, 0.6667, 0.3752], ["C", 0.3333, 0.0, 0.3752], ["C", 0.1667, 0.1667, 0.3752], ["C", 0.3333, 0.5, 0.3752], ["C", 0.5, 0.8333, 0.3752], ["C", 0.5, 0.3333, 0.3752], ["C", 0.6667, 0.6667, 0.3752], ["C", 0.8333, 0.0, 0.3752], ["C", 0.6667, 0.1667, 0.3752], ["C", 0.8333, 0.5, 0.3752], ["C", 0.0, 0.8333, 0.3752], ["C", 0.0, 0.3333, 0.3752], ["H", 0.1667, 0.6667, 0.3512], ["H", 0.3333, 0.0, 0.3512], ["H", 0.1667, 0.1667, 0.3512], ["H", 0.3333, 0.5, 0.3512], ["H", 0.5, 0.8333, 0.3512], ["H", 0.5, 0.3333, 0.3512], ["H", 0.6667, 0.6667, 0.3512], ["H", 0.8333, 0.0, 0.3512], ["H", 0.6667, 0.1667, 0.3512], ["H", 0.8333, 0.5, 0.3512], ["H", 0.0, 0.8333, 0.3512], ["H", 0.0, 0.3333, 0.3512], ["Si", 0.9947, 0.4922, 0.9987], ["Si", 0.1589, 0.8283, 0.9975], ["Si", 0.0006, 0.0023, 0.9998], ["Si", 0.1664, 0.3312, 0.9997], ["Si", 0.3294, 0.6644, 0.9993], ["Si", 0.3366, 0.1715, 0.9979], ["Si", 0.4984, 0.506, 0.9985], ["Si", 0.6707, 0.8344, 0.0012], ["Si", 0.4995, 0.9998, 0.0084], ["Si", 0.6668, 0.3374, 0.9994], ["Si", 0.8335, 0.6653, 0.9984], ["Si", 0.8325, 0.163, 0.0018], ["C", 0.1628, 0.6639, 0.0125], ["C", 0.3303, 0.9984, 0.0125], ["C", 0.1695, 0.1662, 0.0138], ["C", 0.3322, 0.5012, 0.014], ["C", 0.4994, 0.8318, 0.0141], ["C", 0.5006, 0.3378, 0.0129], ["C", 0.6674, 0.6668, 0.0137], ["C", 0.8331, 0.9993, 0.0154], ["C", 0.6661, 0.1687, 0.0145], ["C", 0.8333, 0.4997, 0.0139], ["C", 0.9984, 0.8331, 0.0134], ["C", 0.9985, 0.3302, 0.0145], ["Si", 0.1648, 0.6652, 0.0556], ["Si", 0.3317, 0.9995, 0.0567], ["Si", 0.1676, 0.1669, 0.056], ["Si", 0.3328, 0.4998, 0.0562], ["Si", 0.4997, 0.8322, 0.0574], ["Si", 0.4999, 0.3352, 0.0557], ["Si", 0.6674, 0.6663, 0.0561], ["Si", 0.8341, 0.9997, 0.057], ["Si", 0.6672, 0.1679, 0.0575], ["Si", 0.8334, 0.5005, 0.0561], ["Si", 0.9993, 0.8326, 0.0558], ["Si", 0.0002, 0.3329, 0.0564], ["C", 0.1667, 0.5, 0.0706], ["C", 0.3333, 0.8333, 0.0706], ["C", 0.1667, 1.0, 0.0706], ["C", 0.3333, 0.3333, 0.0706], ["C", 0.5, 0.6667, 0.0706], ["C", 0.5, 0.1667, 0.0706], ["C", 0.6667, 0.5, 0.0706], ["C", 0.8333, 0.8333, 0.0706], ["C", 0.6667, 1.0, 0.0706], ["C", 0.8333, 0.3333, 0.0706], ["C", 0.0, 0.6667, 0.0706], ["C", 0.0, 0.1667, 0.0706], ["Si", 0.1667, 0.5, 0.1131], ["Si", 0.3333, 0.8333, 0.1131], ["Si", 0.1667, 1.0, 0.1131], ["Si", 0.3333, 0.3333, 0.1131], ["Si", 0.5, 0.6667, 0.1131], ["Si", 0.5, 0.1667, 0.1131], ["Si", 0.6667, 0.5, 0.1131], ["Si", 0.8333, 0.8333, 0.1131], ["Si", 0.6667, 1.0, 0.1131], ["Si", 0.8333, 0.3333, 0.1131], ["Si", 0.0, 0.6667, 0.1131], ["Si", 0.0, 0.1667, 0.1131], ["C", 0.1667, 0.6667, 0.1273], ["C", 0.3333, 0.0, 0.1273], ["C", 0.1667, 0.1667, 0.1273], ["C", 0.3333, 0.5, 0.1273], ["C", 0.5, 0.8333, 0.1273], ["C", 0.5, 0.3333, 0.1273], ["C", 0.6667, 0.6667, 0.1273], ["C", 0.8333, 0.0, 0.1273], ["C", 0.6667, 0.1667, 0.1273], ["C", 0.8333, 0.5, 0.1273], ["C", 0.0, 0.8333, 0.1273], ["C", 0.0, 0.3333, 0.1273], ["Si", 0.1667, 0.6667, 0.1697], ["Si", 0.3333, 0.0, 0.1697], ["Si", 0.1667, 0.1667, 0.1697], ["Si", 0.3333, 0.5, 0.1697], ["Si", 0.5, 0.8333, 0.1697], ["Si", 0.5, 0.3333, 0.1697], ["Si", 0.6667, 0.6667, 0.1697], ["Si", 0.8333, 0.0, 0.1697], ["Si", 0.6667, 0.1667, 0.1697], ["Si", 0.8333, 0.5, 0.1697], ["Si", 0.0, 0.8333, 0.1697], ["Si", 0.0, 0.3333, 0.1697], ["C", 1.0, 0.5, 0.1837], ["C", 0.1667, 0.8333, 0.1837], ["C", 0.0, 0.0, 0.1837], ["C", 0.1667, 0.3333, 0.1837], ["C", 0.3333, 0.6667, 0.1837], ["C", 0.3333, 0.1667, 0.1837], ["C", 0.5, 0.5, 0.1837], ["C", 0.6667, 0.8333, 0.1837], ["C", 0.5, 1.0, 0.1837], ["C", 0.6667, 0.3333, 0.1837], ["C", 0.8333, 0.6667, 0.1837], ["C", 0.8333, 0.1667, 0.1837], ["Si", 1.0, 0.5, 0.2263], ["Si", 0.1667, 0.8333, 0.2263], ["Si", 0.0, 0.0, 0.2263], ["Si", 0.1667, 0.3333, 0.2263], ["Si", 0.3333, 0.6667, 0.2263], ["Si", 0.3333, 0.1667, 0.2263], ["Si", 0.5, 0.5, 0.2263], ["Si", 0.6667, 0.8333, 0.2263], ["Si", 0.5, 1.0, 0.2263], ["Si", 0.6667, 0.3333, 0.2263], ["Si", 0.8333, 0.6667, 0.2263], ["Si", 0.8333, 0.1667, 0.2263], ["C", 0.1667, 0.6667, 0.2404], ["C", 0.3333, 0.0, 0.2404], ["C", 0.1667, 0.1667, 0.2404], ["C", 0.3333, 0.5, 0.2404], ["C", 0.5, 0.8333, 0.2404], ["C", 0.5, 0.3333, 0.2404], ["C", 0.6667, 0.6667, 0.2404], ["C", 0.8333, 0.0, 0.2404], ["C", 0.6667, 0.1667, 0.2404], ["C", 0.8333, 0.5, 0.2404], ["C", 0.0, 0.8333, 0.2404], ["C", 0.0, 0.3333, 0.2404], ["H", 0.1667, 0.6667, 0.2645], ["H", 0.3333, 0.0, 0.2645], ["H", 0.1667, 0.1667, 0.2645], ["H", 0.3333, 0.5, 0.2645], ["H", 0.5, 0.8333, 0.2645], ["H", 0.5, 0.3333, 0.2645], ["H", 0.6667, 0.6667, 0.2645], ["H", 0.8333, 0.0, 0.2645], ["H", 0.6667, 0.1667, 0.2645], ["H", 0.8333, 0.5, 0.2645], ["H", 0.0, 0.8333, 0.2645], ["H", 0.0, 0.3333, 0.2645], ["La", 0.4039, 0.819, 0.6871], ["O", 0.3279, 0.6301, 0.6529], ["Hf", 0.5269, 0.6633, 0.7451], ["O", 0.0483, 0.4047, 0.8399], ["O", 0.3953, 0.639, 0.7838], ["O", 0.3475, 0.6812, 0.8381], ["Hf", 0.1994, 0.5021, 0.8068], ["O", 0.582, 0.6495, 0.8415], ["O", 0.8508, 0.6921, 0.6548], ["O", 0.4017, 0.6041, 0.7092], ["Hf", 0.1667, 0.8863, 0.7354], ["La", 0.8165, 0.7882, 0.8627], ["O", 0.8987, 0.2799, 0.7402], ["O", 0.8131, 0.1482, 0.9652], ["Hf", 0.8829, 0.465, 0.8608], ["Hf", 0.8295, 0.859, 0.6884], ["O", 0.1807, 0.1165, 0.7401], ["O", 0.1476, 0.8129, 0.9006], ["N", 0.8624, 0.1594, 0.9072], ["La", 0.5277, 0.3794, 0.9245], ["N", 0.8121, 0.5812, 0.8897], ["Hf", 0.8102, 0.2915, 0.9335], ["O", 0.5535, 0.6011, 0.9025], ["Hf", 0.4236, 0.2307, 0.7423], ["O", 0.818, 0.5358, 0.8198], ["O", 0.664, 0.3327, 0.6519], ["Hf", 0.0465, 0.2075, 0.7458], ["O", 0.9493, 0.447, 0.904], ["O", 0.0625, 0.6542, 0.8504], ["O", 0.9791, 0.4667, 0.9623], ["Hf", 0.544, 0.791, 0.8153], ["O", 0.0596, 0.091, 0.8538], ["O", 0.3472, 0.1706, 0.8963], ["O", 0.6696, 0.8399, 0.9643], ["N", 0.7357, 0.7535, 0.7282], ["O", 0.1572, 0.3183, 0.7081], ["N", 0.996, 0.7575, 0.7633], ["O", 0.5344, 0.8622, 0.734], ["O", 0.8976, 0.8627, 0.9123], ["O", 0.0063, 0.5188, 0.6514], ["Hf", 0.0319, 0.7276, 0.8093], ["O", 0.3233, 0.4082, 0.8343], ["O", 0.1836, 0.8192, 0.6517], ["O", 0.2415, 0.8812, 0.8223], ["O", 0.4438, 0.9672, 0.8719], ["O", 0.3142, 0.1587, 0.6514], ["Hf", 0.6651, 0.069, 0.8809], ["O", 0.703, 0.9437, 0.8469], ["O", 0.3968, 0.3075, 0.6996], ["N", 0.0303, 0.875, 0.7007], ["O", 0.4965, 0.0288, 0.6537], ["La", 0.8739, 0.4877, 0.754], ["O", 0.5554, 0.9796, 0.8007], ["Hf", 0.4975, 0.2017, 0.6769], ["La", 0.9256, 0.1624, 0.8271], ["O", 0.661, 0.7399, 0.7864], ["O", 0.1691, 0.3321, 0.964], ["O", 0.4966, 0.4885, 0.6514], ["Hf", 0.4177, 0.0566, 0.8073], ["O", 0.2834, 0.3752, 0.8919], ["O", 0.0082, 0.0104, 0.6529], ["Hf", 0.1538, 0.0968, 0.6887], ["O", 0.9325, 0.0617, 0.7067], ["Hf", 0.5053, 0.7093, 0.9327], ["La", 0.3411, 0.999, 0.9271], ["La", 0.659, 0.083, 0.7525], ["O", 0.617, 0.1891, 0.9124], ["O", 0.3226, 0.043, 0.7043], ["O", 0.7568, 0.2415, 0.8521], ["O", 0.5894, 0.2228, 0.7187], ["Hf", 0.8382, 0.996, 0.9344], ["O", 0.6724, 0.3325, 0.9628], ["O", 0.9015, 0.5113, 0.7059], ["O", 0.1535, 0.8298, 0.9611], ["O", 0.63, 0.8999, 0.9122], ["O", 0.1827, 0.7355, 0.7121], ["O", 0.1202, 0.3162, 0.7846], ["O", 0.3388, 0.0229, 0.7653], ["Hf", 0.8577, 0.8432, 0.7679], ["O", 0.4863, 0.4393, 0.7571], ["O", 0.8339, 0.6567, 0.9619], ["O", 0.8174, 0.157, 0.6516], ["Hf", 0.3381, 0.4505, 0.6792], ["O", 0.1636, 0.3285, 0.6515], ["La", 0.1505, 0.4488, 0.925], ["Hf", 0.9472, 0.7092, 0.923], ["Hf", 0.4039, 0.5633, 0.8698], ["O", 0.6765, 0.836, 0.656], ["O", 0.9263, 0.8406, 0.8138], ["Hf", 0.2642, 0.776, 0.8688], ["O", 0.4997, 0.5268, 0.9616], ["O", 0.5692, 0.2503, 0.7793], ["O", 0.3423, 0.6748, 0.9625], ["O", 0.4046, 0.2091, 0.8311], ["O", 0.8824, 0.044, 0.7718], ["O", 0.0776, 0.5745, 0.7881], ["O", 0.9886, 0.0116, 0.964], ["Hf", 0.2625, 0.2199, 0.8615], ["Hf", 0.0146, 0.6858, 0.6794], ["N", 0.337, 0.6706, 0.8991], ["La", 0.5566, 0.4472, 0.8083], ["La", 0.9469, 0.3204, 0.6844], ["O", 0.3574, 0.1752, 0.9617]]}, "definitions": "The barrier for holes is the channel's valence edge less the insulator's, and that for electrons is the insulator's conduction edge less the channel's. By our own rule, the glass's valence edge passes over one filled level for every 20 anions, which in oxides usually puts it 0.2 to 0.7 eV under the highest, and with nitrogen can put it further. Its conduction edge passes over up to as many empty levels that are spread over fewer than ten atoms.", "run_times": ["r²SCAN and HSE06 on the channel's crystal (8 atoms): 8 s on 16 vCPUs (Intel Xeon).", "melt, quench and vibrations of the glass with PET-MAD, 6 runs (94 atoms): 1,290 to 2,328 s each on 4 vCPUs (AMD EPYC, Intel Xeon).", "r²SCAN relaxation of the glass in the DFT code, 6 runs (94 atoms): 141 to 1,200 s each on 16 vCPUs (AMD EPYC, Intel Xeon).", "levels of the glass in the DFT code, once with HSE06 and twice with dielectric-dependent PBE0, 6 runs (94 atoms): 397 to 1,052 s each on 16 vCPUs (AMD EPYC, Intel Xeon).", "melt and quench of the insulator on the channel with PET-MAD, 10 runs (271 atoms): 1,220 to 4,034 s each on 16 vCPUs (AMD EPYC).", "r²SCAN relaxation of the stack in the DFT code, 10 runs (367 atoms): 271 to 783 s each on 16 vCPUs (AMD EPYC, Intel Xeon)."]}